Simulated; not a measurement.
{"formula": "In2Te2Se", "space_group": "Cc", "property": "point defect", "of": {"defect": "Se on In's site", "site": ["In", "4a", 0.046, 0.2575, 0.5094]}, "method": {"name": "DD-RSH-CAM supercell at one k-point, with the atoms held where r²SCAN+rVV10 left them after a search in PBEsol, and corrected for its size", "program": "VASP 6.6.1, with our DFT code for the band gap and the permittivities, and pydefect 0.10.1 for the correction", "known_error": "This sort of defect wasn't checked systematically, but donors' levels deeper than 0.1 eV were 0.4 eV from measured ones on average, and anion vacancies' 0.2 eV."}, "notes": ["Charges from +3 to −1 were calculated, in a supercell of 50 atoms whose images lie 12.2 Å apart. There, at one mean-value k-point, away from Γ, VASP relaxed 20 defect structures with PBEsol, and then, with r²SCAN+rVV10, the best at each charge that the defect held. A relaxation stops, often at its first step in the second functional, once it is predicted to gain under 4 meV more in the first or 8 meV in the second, and that gain is counted. One that runs out of steps may have up to 50 meV left. The size correction (after Kumagai and Oba) uses a static permittivity of 10.8 to 15.1 by axis. Of two sites it is on the one that is lowest at a charge of +3, by 0.32 eV in PBEsol. Its other charges were started only there, and on another site its levels may differ.", "VASP then ran DD-RSH-CAM on six of the defect's structures and on the perfect cell, with the atoms held. Those are the states that were stable in r²SCAN or might become so, and the hybrid hasn't tested any other charge. The valence-band top is the perfect cell's highest level, moved by r²SCAN's step from its k-point to the true top, and the gap of 1.9 eV is DD-RSH-CAM's by our DFT code. These values leave out spin–orbit coupling, which narrows the ground state's gap by 0.17 eV. DD-RSH-CAM's share of exact exchange falls from 100% at short range to 12% at long range, which is the inverse of the crystal's electronic permittivity, and is half way between at 0.4 Å.", "Only the nearest neighbours are listed, so longer bonds may be left out.", "The remaining notes are on the crystal's structure and ground state.", "The gap in r²SCAN+rVV10 is typically 20 to 30% too narrow, by our tests.", "With spin–orbit coupling a gap in r²SCAN+rVV10 is usually too narrow, so it needn't be nearer the real one than the gap without."], "caution": "Some of these results are doubtful; see the notes after them.", "values": {"host_band_gap_eV": 1.94, "stable_charges": [2, 1, 0, -1], "transition_levels": [{"charges": "+2/+1", "above_valence_band_eV": 0.32, "below_conduction_band_eV": 1.62}, {"charges": "+1/0", "above_valence_band_eV": 0.55, "below_conduction_band_eV": 1.4}, {"charges": "0/-1", "above_valence_band_eV": 0.81, "below_conduction_band_eV": 1.13}]}, "structure": {"cell": {"a": 7.445, "b": 12.829, "c": 7.536, "beta": 109.44}, "sites": [["In", "4a", 0, 0.0895, 0], ["In", "4a", 0.046, 0.2575, 0.5094], ["Te", "4a", 0.1494, 0.2773, 0.9034], ["Te", "4a", 0.1939, 0.076, 0.3937], ["Se", "4a", 0.1397, 0.4185, 0.3629]], "relaxed_in": "r²SCAN+rVV10", "starting_structure": "a calculated one, made by putting other elements into a structure from the Materials Project or the Crystallography Open Database and relaxing it with the learned potential PET-OMat"}, "ground_state": {"method": "r²SCAN+rVV10", "program": "our DFT code", "energy_above_hull_meV_per_atom": 11, "magnetic_order": "none"}, "notes_on_the_results": {"notes": ["As the Fermi level rises through the gap, the defect's charge goes from +2 to +1, then 0, then −1. (+2/+1) lies 0.32 eV above the valence-band top and 1.62 eV below the conduction-band bottom. (+1/0) lies 0.55 eV above the valence-band top and 1.40 eV below the conduction-band bottom. (0/−1) lies 0.81 eV above the valence-band top and 1.13 eV below the conduction-band bottom.", "Counting from the valence-band top, the study from r²SCAN+rVV10's energies, in HSE06's gap of 1.7 eV, has (+2/+1) at 0.01 eV; (+1/0) unsettled at 0.44 eV; (0/−1) at 0.71 eV. That puts (+2/+1) 1.68 eV and (0/−1) 0.98 eV below HSE06's conduction-band bottom. That study's energy at a charge of 0 isn't plain r²SCAN's, whose self-interaction tends to spread a carrier. The trapped hole's energy is taken from its orbital, as calculated in the same structure without that carrier.", "At a charge of +2, with one unpaired electron and 47% of the atoms' spin on one Te, it has 1 Se at 2.35 Å and 2 Te at 2.76 to 2.98 Å, where In had 1 Se at 2.55 Å and 3 Te at 2.83 Å (of which 1 Te is now 3.20 Å away), and one Se atom has moved 0.7 Å towards the defect's site, and one Se and one Te have formed a bond of 2.78 Å. At a charge of +1, it has 1 Se at 2.40 Å and 3 Te at 2.90 to 2.97 Å, where In had 1 Se at 2.55 Å and 3 Te at 2.83 Å. At a charge of 0, with one unpaired electron and 80% of the atoms' spin on one Te and one Se, it has 1 Se at 2.39 Å and 1 Te at 2.73 Å, where In had 1 Se at 2.55 Å and 3 Te at 2.83 Å (of which 2 Te are now 3.11 to 3.31 Å away), and lies 0.6 Å off the site. At a charge of −1, it has 1 Se at 2.39 Å and 1 Te at 2.72 Å, where In had 1 Se at 2.55 Å and 3 Te at 2.83 Å (of which 2 Te are now 3.12 to 3.72 Å away), and lies 0.9 Å off the site.", "With self-interaction taken out, the study in r²SCAN traps a hole 0.71 eV from the valence-band top, at a charge of 0. Methods can differ by half an eV or more on such a carrier, even on one structure.", "The charge +1 is stable by only 0.12 eV, which is within this method's error, so it may not be stable at all."]}, "run_times": {"this_property": ["Our DFT code, r²SCAN DFPT permittivity and Born charges with their ground state (10 atoms, 84 k-points, 288-point k-mesh for the density and further k-points of its own for the field's response): 2.4 min on 16 vCPUs (AMD EPYC).", "Our DFT code, RPA@r²SCAN dielectric matrix at one q-point with its ground state (10 atoms, 3 k-points, 1,416 empty bands, 150 eV screening cutoff): 56 s on 16 vCPUs (AMD EPYC).", "Our DFT code, DD-RSH-CAM single point (10 atoms, 60 k-points): 2.7 min on 32 vCPUs (AMD EPYC).", "Our DFT code, DD-RSH-CAM's screened stand-in single point with band energies (10 atoms, 60 k-points, bands at 3 k-points): 4.4 min on 32 vCPUs (Intel Xeon).", "Our DFT code, r²SCAN single point, 2 runs (10 atoms): 18 s (3×3×3 k-mesh) and 29 s (5×5×5 k-mesh) on 4 vCPUs.", "Our DFT code, r²SCAN single point with band energies, 3 runs (10 atoms): from 8 s (3×3×3 k-mesh, bands at 5 k-points) to 52 s (3×3×3 k-mesh, bands at 76 k-points) on 4 vCPUs, summing to 79 s.", "Our DFT code, HSE06 single point with band energies (10 atoms, 60 k-points, bands at 3 k-points): 2.7 min on 32 vCPUs (Intel Xeon).", "Our DFT code, r²SCAN DFPT Γ-point phonons, permittivity and Born charges with their ground state (10 atoms, 84 k-points, 135-point k-mesh for the density and further k-points of its own for the field's response): 7.0 min on 4 vCPUs (AMD EPYC).", "pydefect, finite-size charge corrections, 31 runs: 2 to 3 s each on 4 vCPUs, summing to 77 s.", "Its runs, timed or not, include those on the perfect crystal, and the semilocal search for the defect's structures."]}}